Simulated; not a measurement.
{"film": "amorphous In–Ga oxide (In:Ga = 1:2)", "defect": "one added H", "method": "Plane-wave PAW DFT in VASP 6.6.1, with the potentials In_d, Ga_d_GW, Zn, O and H, at 450 eV, in a periodic amorphous cell of about 72 metal atoms, made self-consistent at the one k-point (¼, ¼, ¼). Each run begins with a rough one in PBEsol, which in a charged cell gives a BRMIX warning, as it starts from neutral atoms. Every run is a single point at a structure that r²SCAN relaxed in our DFT code, in a cell that a learned potential had quenched. A defect's structure is a minimum from a search about one site. It needn't be the lowest there, nor its charge the stable one. The cell has one defect for about 100 O, and a uniform background cancels any charge. Its O are matched to the perfect film's by the least movement, which also names any vacant site, and a distance from the defect is from the nearest of that site and its H. r²SCAN and LAK are meta-GGAs, and HSE06 is a screened hybrid. A shift is a core electron's binding energy, as XPS sees it, less its element's mean in the perfect cell. An initial-state shift has no hole, and is that of the depth of r²SCAN's 1s level, for the metals too. A shift with the hole comes from the cost in total energy of taking an electron from one atom's O 1s, In 3d, Ga 2p or Zn 2p shell and out of the cell, while the valence electrons relax, without spin, and the atoms and the other core electrons are held. That cost less the 1s level's depth is set against its mean over eight O, or two atoms of that metal, drawn at random from the perfect cell, and the difference is added to the initial-state shift. A defect's cell is aligned with the perfect one on the levels of the half of the atoms that lie furthest from the defect. The atoms described are any hydroxyl's O, the nearest metal to any H on metal and, where electrons are trapped, the nearby metal or pair of metals whose spheres gain most s electrons in r²SCAN. Beside an H, those must also match the metals that hold the electrons in our DFT code. If that leaves no O or no metal, the most changed one is added, which is that within 4 Å whose 1s level the defect moves most, up or down. In, Ga and Zn count as bonded to O within 2.65, 2.35 and 2.5 Å, and to H within 2.45, 2.2 and 2.25, and H to O within 1.3.", "film's_making": "The film is modelled by 8 cubic, periodic and stoichiometric cells of 180 atoms, with no surface and no hydrogen of their own. A learned potential cooled each from a melt, at 10 K/ps from 1,900 to 700 K, at no pressure. r²SCAN relaxed the cells to zero pressure, though a cube keeps a shear stress of about 1 GPa, and aged them: it put a vacancy (neutral, and +2) or a proton at each O, or a hydride beside each metal atom, relaxed, undid that and relaxed again, and kept any form that was over 0.04 eV lower with no O–O or metal–metal bond. A wider search can still find lower ones. A sputtered or ALD film isn't made so, and its structure may differ.", "known_errors": "An initial-state shift can have the wrong sign beside a defect: in our first 450 or so defects, r²SCAN's hole added 0.4 to 1.0 eV at a hydroxyl, and took 0.3 to 1.0 eV from a metal with trapped electrons, 0.2 ± 0.1 from a hydride's metal and 0.1 ± 0.2 from an O beside a vacancy. Beside a charged defect that was alone, with no free carriers, the shifts would be roughly 0.2 eV higher for each positive charge and lower for each negative one, which can be 100% of them, and that isn't added. The few drawn atoms leave the zero of the shifts with a hole unsure by about 0.04 eV, or 8% of a shift of 0.5 eV. In five defects' cells, a cutoff of 600 eV or four k-points moved r²SCAN's shifts by at most 0.01 eV, or 2% of their mean size. Between gases, such shifts were within about 5% of those of PySCF with all electrons, though each metal had only two or three gases. No larger cell was tried, and no second code has repeated a film.", "lab_check": "Against hydroxyls' measured O 1s shifts in eight crystalline hydroxides and oxyhydroxides, r²SCAN's were 14% (0.16 eV) off on average, mostly too small, which passes our bar of 25%. LAK's and HSE06's were 12% off. In amorphous InGaZnO₄, ZnGa₂O₄ and ZnAl₂O₄, seven separations of O 1s from a metal's line, less the same in that metal's own oxide, were 92% (0.23 eV) off in r²SCAN, which misses that bar, though the sources themselves scatter by 0.1 to 0.3 eV. The shifts of metal–metal bonds in GaSe and InSe had the right sign and were 33% too small, but are too few for a test. No shift at a vacancy or a hydride was checked.", "series": "XPS shifts: added H atoms in amorphous In–Ga oxide (In:Ga = 1:2)", "cell": {"name": "cell 7, site 105", "atoms_with_no_defect": "In24 Ga48 O108", "side_Å": 13.11, "film's_density_g/cm³": 5.82}, "charge": "+1", "hydrogen_is": "a hydroxyl", "atoms_within_4_Å_of_the_defect_or_described_below,_by_their_numbers_in_this_cell,_xyz_in_Å": "H 180: 0.00 0.00 0.00; O 84: -0.28 -0.67 -0.66; O 152: -0.24 1.24 1.72; Ga 46: -1.86 -0.06 -1.51; Ga 29: 1.14 -1.98 -0.78; O 105: 1.08 -1.06 2.22; O 136: 2.52 -1.00 -0.11; O 74: -2.55 1.40 -0.59; Ga 67: -0.73 -0.23 2.87; Ga 68: 2.53 0.04 1.75; O 155: 1.88 2.13 -1.51; In 8: -2.23 2.11 1.37; O 157: -1.28 0.82 -3.01; O 161: 0.54 -3.35 0.34; O 148: 3.01 1.49 0.71; Ga 57: 0.40 -2.80 2.15; In 22: 3.34 0.64 -1.33; Ga 49: 0.96 2.34 2.64; O 97: -2.52 0.40 2.63; O 88: -3.03 -1.39 -1.78; O 86: -1.10 -2.11 2.98; O 119: 1.93 -2.60 -2.30; Ga 31: 2.34 3.23 0.01", "atoms": [{"line": "O 1s of atom 84", "is": "a hydroxyl's O", "neighbours_(and_how_many_O_each_metal_has)": "Ga at 1.90 Å (4 O), Ga at 1.94 Å (4 O); H at 0.979 Å", "from_the_defect_Å": 0.98, "in_the_perfect_film": "Ga at 1.76 Å (4 O), Ga at 1.77 Å (4 O)", "moved_from_there_Å": 0.24, "initial-state_shift_in_r²SCAN_eV": 1.65, "of_which_the_change_from_the_perfect_film_eV": 2.47, "shift_with_the_hole_eV": {"r²SCAN": 2.4, "LAK": 2.51, "HSE06": 2.44}}, {"line": "Ga 2p of atom 46", "is": "the most changed metal within 4 Å", "neighbours": "O at 1.79, 1.83, 1.86 and 1.90 Å; nearest metal Ga at 2.92 Å", "from_the_defect_Å": 2.4, "in_the_perfect_film": "O at 1.76, 1.83, 1.87 and 1.92 Å; nearest metal Ga at 3.00 Å", "moved_from_there_Å": 0.13, "initial-state_shift_in_r²SCAN_eV": 0.49, "of_which_the_change_from_the_perfect_film_eV": 0.76, "shift_with_the_hole_eV": {"r²SCAN": 0.58, "LAK": 0.58, "HSE06": 0.63}}], "other_atoms_within_4_Å": {"columns": "the atom (and its neighbours), its distance from the defect in Å, its initial-state shift in r²SCAN, and the change in that from the perfect film, in eV", "rows": ["O 152 (InGa2) 2.14 -0.05 0.35", "Ga 29 (4 O) 2.42 0.53 0.73", "O 105 (Ga3) 2.69 -0.08 0.05", "O 136 (In2Ga2) 2.71 0.24 0.20", "O 74 (InGa2) 2.97 0.55 0.16", "Ga 67 (5 O) 2.97 -0.20 0.14", "Ga 68 (5 O) 3.07 0.17 0.05", "O 155 (InGa2) 3.21 -0.15 0.07", "In 8 (6 O) 3.36 -0.21 0.06", "O 157 (Ga3) 3.37 0.46 0.24", "O 161 (InGa3) 3.41 0.92 0.19", "O 148 (InGa2) 3.44 -0.82 0.01", "Ga 57 (4 O) 3.55 0.49 0.06", "In 22 (6 O) 3.65 -0.42 0.03", "Ga 49 (4 O) 3.65 -0.20 0.15", "O 97 (In2Ga) 3.66 -0.37 0.10", "O 88 (InGa2) 3.78 0.35 0.33", "O 86 (Ga3) 3.82 0.34 0.11", "O 119 (Ga3) 3.97 0.04 0.14", "Ga 31 (5 O) 3.99 -0.27 0.00"]}, "initial-state_shifts_in_r²SCAN_of_the_cell's_107_O_other_than_a_hydroxyl's": {"mean_change_from_the_perfect_film_of_the_12_within_4_Å_eV": 0.16, "greatest_eV": {"here": 1.09, "at_the_same_sites_in_the_perfect_film": 1.1}, "number_over_+0.8_eV": {"here": 4, "at_the_same_sites_in_the_perfect_film": 2}}, "rough_addition_to_the_shifts_beside_the_defect_if_it_were_alone,_with_no_background_or_free_carriers,_as_a_point_charge_in_the_film's_calculated_static_permittivity_eV": 0.2, "mean_seconds_for_one_hole_on_16_vCPUs,_with_the_last_two_starting_from_r²SCAN's_orbitals": {"the start in PBEsol": 270, "r²SCAN": 414, "LAK": 516, "HSE06": 2929}, "run_times": ["r²SCAN ground state, with core levels and field gradients, in VASP, 2 runs (180 to 181 atoms): 521 to 566 s each on 16 vCPUs (Intel Xeon).", "single points with a core hole in r²SCAN, then LAK, then HSE06, in VASP, 2 runs (181 atoms): 3,640 to 4,619 s each on 16 vCPUs (AMD EPYC, Intel Xeon).", "LAK ground state, with core levels and field gradients, in VASP (181 atoms): 781 s on 16 vCPUs (Intel Xeon).", "HSE06 ground state, with core levels and field gradients, in VASP (181 atoms): 3,940 s on 16 vCPUs (AMD EPYC)."]}